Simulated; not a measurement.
{"formula": "ScMg6Ag", "space_group": "P4/mmm", "property": "optical response and colour of a metal", "method": {"name": "r²SCAN", "program": "dft", "known_error": "In our tests on 21 metals, its reflectance near 633 nm missed the measured one by 4 percentage points in the median, but by 19 to 28 in copper, TiN and AuAl₂, and in an earlier test by 38 in VN."}, "notes": ["The spectrum is that of independent particles, without local fields or spin–orbit coupling. The free electrons' damping isn't calculated, but taken as 0.1 eV. The transitions between bands are smeared by 0.1 eV, and their lifetimes, which would smooth peaks and dips, are left out.", "A reflectance is a flat surface's at normal incidence, and the colour is that of its mirror reflection in daylight. They and ε are means over polarisations. The film is free-standing and has that mean ε, and the sunlight is AM1.5G. The sphere is far smaller than the wavelength, and a value for a range is a mean over photon energy. The dip is the lowest clear local minimum from 390 to 750 nm, and its place is only rough.", "The lowest plasmon is taken as the first energy at which ε₁ rises through zero with an ε₂ under 2, or under 5 if that zero is sharp. The strongest peak of energy loss can lie far higher. Over 8 eV ε₁ often grazes zero, so the plasmon can be many eV wide, and another zero could have counted. Its energy hasn't been tested against measurement."], "caution": "The crystal's structure or ground state is in some doubt; see the notes after the results.", "structure": {"cell": {"a": 4.701, "c": 7.696}, "sites": [["Sc", "1a", 0, 0, 0], ["Mg", "1c", 0.5, 0.5, 0], ["Mg", "1d", 0.5, 0.5, 0.5], ["Mg", "4i", 0, 0.5, 0.2703], ["Ag", "1b", 0, 0, 0.5]], "relaxed_in": "r²SCAN", "starting_structure": "a calculated one from the Alexandria database"}, "values": {"unscreened_plasma_energy_of_free_electrons_eV": 4.83, "least_unscreened_plasma_energy_over_polarisations_eV": 4.09, "polarisation_of_plasmon_and_onset": "across c", "lowest_plasmon_eV": 11.07, "interband_onset_eV": null, "reflectance_percent": {"450 nm": 71, "550 nm": 71, "633 nm": 73, "650 nm": 73}, "permittivity_at_633_nm": {"ε1": -17, "ε2": 21}, "dip_in_reflectance": {"wavelength_nm": 420, "reflectance_percent": 68}, "interband_ε2": {"0.5 eV": 92, "0.75 eV": 55, "1 eV": 55, "1.25 eV": 45, "1.5 eV": 33, "2 eV": 20, "3 eV": 9.5, "5 eV": 1.8}, "plasmonic_quality_−ε1/ε2_at_633_nm": 0.81, "colour_CIELAB": {"L*": 88, "a*": 1, "b*": 1, "C*": 2}, "sunlight_absorbed_by_an_opaque_piece_percent": 27, "daylight_through_a_10_nm_film_percent": 22, "width_of_hyperbolic_range_eV": 0.0, "absorption_of_a_small_sphere_in_water_um2_per_um3": {"400 to 700 nm": 14, "700 to 1350 nm": 3.4}, "mean_interband_ε2_from_800_to_2500_nm": 54}, "ground_state": {"method": "r²SCAN", "program": "dft", "energy_above_hull_meV_per_atom": 39, "magnetic_order": "none"}, "notes_on_the_results": {"notes": ["The free electrons' plasma energy is 4.83 eV (5.2 across c and 4.1 along c). The plasmon is given for light polarised across c, where the crystal conducts best. With the transitions between bands, the lowest plasmon lies at 11.07 eV, where that polarisation's ε₁ rises through zero and ε₂, with the free electrons' part, is 0.29.", "Up to 8 eV, the mean ε₂ of the transitions between bands has a local peak of 93 at 0.5 eV. For light polarised across c, the ε₂ of the transitions between bands is already over 1 at 0.3 eV, the lowest energy that is looked at, so no onset is given. A clear window, in which it stays under 1 just above the plasmon, is looked for only where the plasmon lies under 5 eV.", "At 633 nm, depending on the polarisation, it reflects 70% across c and 80% along c, a contrast of 10 points.", "The absorption of a small sphere of it in water has no strong, clear peak between 0.5 and 5 eV, but rises to 232 μm² per μm³ by 5 eV. The sphere's plasmon needs ε₁ near −3.5 and a small ε₂.", "From 0.71 eV to 0.95 eV, ε₁ is negative for one polarisation and positive for another. But to count as hyperbolic it has to be larger in size than ε₂ in both, and no such range is 0.05 eV wide. Within that stretch it comes nearest at 0.80 eV, where ε is −36 + 49i across c and 10 + 75i along c.", "The remaining notes are on the crystal's structure and ground state.", "The crystal's relaxation moved far from the starting structure."]}, "run_times": {"this_property": ["r²SCAN single point with independent-particle optics (8 atoms, 384 k-points, 192-point k-mesh for the optics, 102 bands, k·p interpolation between the k-points): 56 s on 4 vCPUs (AMD EPYC)."]}}